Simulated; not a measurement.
{"formula": "Mg3As2", "space_group": "Ia-3", "property": "point defect", "of": {"defect": "As vacancy", "site": ["As", "8a", 0, 0, 0]}, "method": {"name": "r²SCAN supercell at one k-point, searched from several starting structures in PBEsol, corrected for its size, and set against HSE06's band edges", "program": "VASP 6.6.1, with our DFT code for the band edges and the permittivity, and pydefect 0.10.1 for the correction", "known_error": "Seven anion vacancies' levels were 0.6 eV from measured ones on average; formation energies were 0.5 eV off for Schottky and Frenkel pairs, nearly all in halides, and a like calculation of neutral oxygen vacancies was 0.8 eV off."}, "notes": ["Aligned by the mean electrostatic potential, HSE06's valence-band top lies 0.24 eV below r²SCAN's, and its conduction-band bottom 0.03 eV below r²SCAN's, whose gap is 1.85 eV with the supercell's settings. Unless it is said below, a deep level stays put while those edges move, so its depth changes by that edge's shift.", "The remaining notes are on the crystal's structure and ground state.", "The gap in r²SCAN is typically 20 to 30% too narrow, by our tests."], "caution": "Some of these results are doubtful; see the notes after them.", "structure": {"cell": {"a": 12.362}, "sites": [["Mg", "48e", 0.105, 0.1357, 0.6295], ["As", "8a", 0, 0, 0], ["As", "24d", 0.2722, 0, 0.25]], "relaxed_in": "r²SCAN", "starting_structure": "a calculated one from the Materials Project"}, "values": {"host_band_gap_eV": 2.05, "stable_charges": [3, 2, 1, 0], "transition_levels": [{"charges": "+3/+2", "above_valence_band_eV": 0.38, "below_conduction_band_eV": 1.67}, {"charges": "+2/+1", "above_valence_band_eV": 0.56, "below_conduction_band_eV": 1.49}, {"charges": "+1/0", "above_valence_band_eV": 1.88, "below_conduction_band_eV": 0.17}], "formation_energy_with_fermi_level_at_valence_band_top_eV": {"+3": -0.61, "+2": -0.23, "+1": 0.33, "0": 2.21, "-1": 4.36}, "formation_energy_with_fermi_level_in_mid_gap_eV": 1.35, "growth_for_these_energies": {"favours_the_defect": "most", "chemical_potentials_from_elements_at_0_K_eV": {"As": -1.99}, "in_equilibrium_with": ["elemental Mg"]}, "opposite_growth": {"chemical_potentials_from_elements_at_0_K_eV": {"As": -0.06}, "in_equilibrium_with": ["solid MgAs₄ from the Materials Project"], "adds_to_formation_energy_eV": 1.92}, "unpaired_electrons": {"+3": 0, "+2": 1, "+1": 0, "0": 1}, "capture_of_a_carrier": {"charge_before": 2, "captures": "electron", "zero_phonon_line_eV": 1.49, "relaxation_energy_eV": 0.48, "mean_phonon_energy_meV": 23, "huang_rhys_factor": 20.7, "classical_barrier_to_nonradiative_capture_eV": 0.54, "emission_peak_if_radiative_eV": 1.02, "emission_width_at_300_K_eV": 0.38}}, "ground_state": {"method": "r²SCAN", "program": "our DFT code", "energy_above_hull_meV_per_atom": 0, "magnetic_order": "none"}, "notes_on_the_results": {"notes": ["Charges from +3 to −1 were calculated, in a supercell of 80 atoms whose images lie 12.4 Å apart. There, at one mean-value k-point, away from Γ, VASP relaxed 14 defect structures with PBEsol, and then, with r²SCAN, the best at each charge that the defect held. A relaxation stops, often at its first step in the second functional, once it is predicted to gain under 4 meV more in the first or 8 meV in the second, and that gain is counted. One that runs out of steps may have up to 50 meV left. The size correction (after Kumagai and Oba) uses a static permittivity of 11.7. Of two sites it is on the one that is lowest at a charge of +3, by 0.13 eV in PBEsol. Its other charges were started only there, and on another site its levels may differ.", "No negative state was found to be stable in the gap (though the crossing (0/−1) lies only 0.10 eV inside the conduction band).", "At a charge of +3, its 6 nearest Mg (at first 2.66 Å away) move about 0.55 Å outwards. At a charge of +2, with one unpaired electron, its 6 nearest Mg (at first 2.66 Å away) move about 0.25 Å outwards. At a charge of +1, its 6 nearest Mg (at first 2.66 Å away) move by under 0.05 Å on average. At a charge of 0, with one unpaired electron, its 6 nearest Mg (at first 2.66 Å away) move about 0.15 Å inwards.", "At a charge of +2 the defect can capture an electron from the conduction-band bottom, which frees 1.49 eV. The atoms then move, by 3.3 amu^½ Å in mass-weighted distance, and give 0.48 eV to phonons, so the emission peaks at 1.02 eV. Of that relaxation, 0.10 eV is the correction for the cell's size, mostly for the ions' polarisation beyond it. The motion and its forces are only those within the cell. By the forces that set off that motion, the phonons' mean energy is 23 meV, and so the Huang–Rhys factor is 21. That makes the band 0.25 eV wide at half its height in the cold, and 0.38 eV at 300 K. The two states' parabolas cross 0.54 eV up, which is the classical barrier to capture without light. Any error in HSE06's gap passes into these energies. Stiff modes rule the phonons' mean energy, so the Huang–Rhys factor is a lower bound. In our tests in GaN, this method's emission peaks were 0.15 to 0.9 eV too low.", "With the Fermi level less than 0.20 eV above the valence-band top its energy is below zero, so it would form until it had pushed the Fermi level back.", "The charge +2 is stable by only 0.09 eV, which is within this method's error, so it may not be stable at all."]}, "run_times": {"this_property": ["Our DFT code, r²SCAN single point (40 atoms, 3×3×3 k-mesh): 24 s on 4 vCPUs (Intel Xeon).", "Our DFT code, HSE06 single point (40 atoms, 2×2×2 k-mesh): 64 s on 32 vCPUs (Intel Xeon).", "Our DFT code, r²SCAN single point with band energies (40 atoms, 3×3×3 k-mesh, bands at 4 k-points): 10 s on 16 vCPUs (Intel Xeon).", "Our DFT code, r²SCAN DFPT Γ-point phonons, permittivity and Born charges with their ground state (40 atoms, 3×3×3 k-mesh, further k-points of its own for the field's response): 2.6 min on 16 vCPUs (AMD EPYC).", "pydefect, finite-size charge corrections, 17 runs: 2 to 3 s each on 4 vCPUs (AMD EPYC), summing to 36 s.", "Its runs, timed or not, include those on the perfect crystal, and any on an element, but not those behind its hull of competing phases."]}}